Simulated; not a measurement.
{"formula": "CaNiSi", "space_group": "C2/m", "property": "plasma frequency and Fermi velocity", "method": {"name": "r²SCAN", "program": "The DFT code and BoltzTraP2 26.3.1", "known_error": "In our tests on 28 metals, its plasma frequencies missed the measured ones by 13% in the median and were mostly too high, most of all in the magnets Fe and FeSn, at 1.7 and 2.6 times the measured."}, "notes": ["BoltzTraP2 interpolated the bands from 485 irreducible k-points. The sums over the Fermi surface are at 300 K, without spin–orbit coupling. The plasma frequency is Drude's, unscreened. All electrons are taken to have one mean free path λ, which isn't calculated. Correlations that make electrons heavier are left out."], "structure": {"cell": {"a": 10.485, "b": 4.034, "c": 7.003, "beta": 130.37}, "sites": [["Ca", "4i", 0.0598, 0, 0.3268], ["Ni", "4i", 0.2668, 0, 0.1355], ["Si", "4i", 0.3425, 0, 0.8967]], "relaxed_in": "r²SCAN", "starting_structure": "a calculated one from the Alexandria database"}, "values": {"plasma_frequency_eV": 3.6, "rms_fermi_velocity_1e5_m_per_s": 4.29, "resistivity_times_mean_free_path_1e-16_ohm_m2": 18.2, "lowest_plasma_frequency_eV": 1.92, "highest_plasma_frequency_eV": 4.22, "resistivity_times_mean_free_path_along_best_axis_1e-16_ohm_m2": 13.2, "resistivity_times_mean_free_path_along_worst_axis_1e-16_ohm_m2": 46.7}, "ground_state": {"method": "r²SCAN", "program": "dft", "energy_above_hull_meV_per_atom": 56, "magnetic_order": "none"}, "notes_on_the_results": {"notes": ["The plasma frequency is 4.22 eV at 12° from a, 4.17 along b and 1.92 at 12° from the normal to the ab plane, with a root mean square of 3.60. On their own k-mesh, these sums have 0.51 states per eV and atom at the Fermi level.", "The resistivity times λ is 13.2 × 10⁻¹⁶ Ω m² along b, 14.8 at 13° from a and 46.7 at 13° from the normal to the ab plane, with a harmonic mean of 18.2.", "The remaining notes are on the crystal's structure and ground state.", "The crystal lies 56 meV per atom above another structure of this formula, one built by analogy with a form of CaPdSi, in space group P2_1/c."]}, "run_times": {"this_property": ["r²SCAN single point with band energies (6 atoms, 400 k-points, bands at 186 k-points): 24 s on 4 vCPUs (Intel Xeon).", "r²SCAN single point with band energies, 2 runs (6 atoms, 400 k-points): 6 s (bands at 320 k-points) and 7 s (bands at 485 k-points) on 16 vCPUs.", "BoltzTraP2, band interpolation and Boltzmann transport, 2 runs (6 atoms, 4 bands): 3 s (186 irreducible k-points) and 3 s (485 irreducible k-points) on 4 vCPUs (AMD EPYC).", "Together these used 5.5 vCPU-minutes."]}}